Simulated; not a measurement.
{"formula": "Ba2ScTaO6", "space_group": "Fm-3m", "property": "band gap under pressure", "method": {"name": "r²SCAN, from cells of slightly less and more volume with the shape and atoms relaxed, at 0 K", "program": "dft", "known_error": "In our tests of r²SCAN on nine mostly stiff crystals without moments, the gap's dE/d ln V was on average 1.0 eV from the measured one and its dE/dP 7 meV per GPa, though a soft crystal's error per GPa can be many times that."}, "notes": ["The slopes leave out spin–orbit coupling, which can change them.", "The remaining notes are on the crystal's structure and ground state.", "In a wide-gap oxide of Ti, V, Nb, Ta, Mo or W, the gap in r²SCAN is typically 0 to 15% below the measured edge of absorption, by our tests."], "structure": {"cell": {"a": 8.237}, "sites": [["Ba", "8c", 0.25, 0.25, 0.25], ["Sc", "4a", 0, 0, 0], ["Ta", "4b", 0.5, 0.5, 0.5], ["O", "24e", 0.2574, 0, 0]], "relaxed_in": "r²SCAN", "starting_structure": "a calculated one from the Materials Project"}, "values": {"gap_slope_with_pressure_meV_per_GPa": 14.5, "gap_slope_with_log_volume_eV": -2.37, "least_direct_gap_slope_with_log_volume_eV": -2.37, "hydrostatic_bulk_modulus_GPa": 163}, "ground_state": {"method": "r²SCAN", "program": "dft", "energy_above_hull_meV_per_atom": 0, "band_gap_eV": 3.63, "band_gap_with_spin_orbit_eV": 3.56, "magnetic_order": "none"}, "notes_on_the_results": {"notes": ["With 2% less and more volume (steps of 0.02 in ln V), and the shape and atoms relaxed, the pressure changes by +3.41 and −3.11 GPa, which is a bulk modulus of 163 GPa.", "The r²SCAN gap changes by +47 meV when squeezed and by −48 meV when stretched, so dE/d ln V is −2.37 eV and dE/dP is 14.5 meV per GPa.", "The gap stays direct, so the least direct gap has nearly the same slope."]}, "run_times": {"this_property": ["r²SCAN relaxation in a fixed cell, 3 runs (10 atoms, 7×7×7 k-mesh): from 12 s (1 step) to 18 s (3 steps) on 4 vCPUs (AMD EPYC), summing to 46 s.", "r²SCAN single point with band energies, 3 runs (10 atoms, 4×4×4 k-mesh, bands at 22 k-points): 7 to 10 s each on 4 vCPUs (AMD EPYC), summing to 25 s.", "Together these used 4.7 vCPU-minutes."]}}